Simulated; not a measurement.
{"series": "cyclo[CCCH2CH2CHCHCH2CH2]*, on the clean faces of conductors", "what_changes": "the face", "about": "These values are gathered from the members' own records, and the series may have further members that aren't given here. A pair of members is compared in the methods that have both. The methods disagree on it if two put it in opposite orders, each by more than any stated margin, and it's otherwise too close to tell if one is within that margin. Signs are counted likewise. A percentage is null where the mean size is within the margin. Agreement between methods doesn't show that they're right.", "quantities": [{"quantity": "the energy of 8 CH4(g) → cyclo[CCCH2CH2CHCHCH2CH2]* + 11 H2(g), in eV", "methods_and_checks": ["Plane-wave PAW DFT. rev-vdW-DF2 made the structures and vibrations, from starts that learned potentials proposed, and r²SCAN+rVV10, optB88-vdW and RPBE are single points on those structures. optB88-vdW is close kin to rev-vdW-DF2, so their agreement shows little, and RPBE has no dispersion, so it binds large fragments too weakly. A star marks what is adsorbed. Each fragment is alone in its cell on a clean face, where a film that grows is crowded and rough. Energies are electronic, with no zero-point energy unless they say so. Against 9 binding energies of H, O and small molecules on Ru, Rh and Ir, derived from measurements, the mean absolute error was 0.33 eV (29% of the mean size) in rev-vdW-DF2, 0.49 (43%) in r²SCAN+rVV10, 0.33 (29%) in optB88-vdW and 0.29 (25%) in RPBE. In rev-vdW-DF2, all of them were too strong. RPBE's error is mostly that of NH₃ and two alkanes, which it binds too weakly or not at all. In rev-vdW-DF2, 7 differences between them of over 0.2 eV (0.61 on average) were 25% off, and 100% had the right sign. So rev-vdW-DF2 missed our pass mark (0.2 eV and 25%, with differences under 50% off and 85% right in sign). Trends between faces are barely tested. No measured case had a halogen, a precursor or a large ligand, or was on Mo or a compound."], "members": [{"member": "Ir(100)", "rev-vdW-DF2": 5.59, "r²SCAN+rVV10": 6.18, "optB88-vdW": 5.79, "RPBE": 8.77}, {"member": "Ru(0001)", "rev-vdW-DF2": 6.08, "r²SCAN+rVV10": 6.75, "optB88-vdW": 6.27, "RPBE": 9.24}], "agreement": {"margin": 0.05, "all methods but RPBE": {"on_each_member's_sign": {"agree": 2, "disagree": 0}, "on_each_pair's_order": {"agree": 1, "disagree": 0}}, "all methods": {"on_each_member's_sign": {"agree": 2, "disagree": 0}, "on_each_pair's_order": {"agree": 1, "disagree": 0}}, "r²SCAN+rVV10 against rev-vdW-DF2": {"on_each_member's_sign": {"agree": 2, "disagree": 0}, "on_each_pair's_order": {"agree": 1, "disagree": 0}, "mean_difference": 0.63, "mean_absolute_difference_as_percent_of_the_mean_size": 10.8, "mean_absolute_difference_in_changes_between_members_as_percent_of_their_mean_size": 16.3}, "optB88-vdW against rev-vdW-DF2": {"on_each_member's_sign": {"agree": 2, "disagree": 0}, "on_each_pair's_order": {"agree": 1, "disagree": 0}, "mean_difference": 0.195, "mean_absolute_difference_as_percent_of_the_mean_size": 3.3, "mean_absolute_difference_in_changes_between_members_as_percent_of_their_mean_size": 2.0}, "RPBE against rev-vdW-DF2": {"on_each_member's_sign": {"agree": 2, "disagree": 0}, "on_each_pair's_order": {"agree": 1, "disagree": 0}, "mean_difference": 3.17, "mean_absolute_difference_as_percent_of_the_mean_size": 54.3, "mean_absolute_difference_in_changes_between_members_as_percent_of_their_mean_size": 4.1}}}]}